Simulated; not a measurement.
{"formula": "KMn3FeO8", "space_group": "Cm", "property": "Bader charges", "method": {"name": "r²SCAN+U (U = 1.7 eV on Mn and 2.5 eV on Fe), with Bader's analysis of the density", "program": "our DFT code", "known_error": "In our tests on over 100 crystals, our DFT code's and VASP's mean charges of an element differed by 0.01 e in the median, and by about 0.3 e at most, in perchlorates, where our DFT code's match a calculation with all the electrons."}, "notes": ["Sites are numbered by element in the order of the structure's list, and are given only where an element's atoms differ by 0.05 e or more.", "A Bader charge is not an oxidation state: in a salt it's usually smaller, and in an alloy it also counts how the atoms share the space.", "Our own script averages the atoms' charges, and gives any maximum of the density on a bond between two like atoms of a non-metal or metalloid to those atoms.", "The remaining notes are on the crystal's structure and ground state.", "In our tests on oxides, the gap in r²SCAN with a U missed measured ones by 0.5 eV on average, and was about as often too wide as too narrow.", "r²SCAN+U can choose the wrong magnetic order, or give one to a crystal that really has none."], "values": {"mean_charges_e": {"K": 0.88, "Mn": 2.02, "Fe": 1.93, "O": -1.11}, "charges_of_unlike_sites_e": {"O1": -1.16, "O2": -1.17, "O3": -1.08, "O4": -1.07, "O5": -1.09, "O6": -1.11, "O7": -1.1, "O8": -1.09}, "mean_basin_volumes_Å3": {"K": 17.3, "Mn": 6.7, "Fe": 7.4, "O": 11.9}}, "structure": {"cell": {"a": 13.709, "b": 2.905, "c": 9.698, "beta": 133.51}, "sites": [["K", "2a", 0, 0, 0], ["Mn", "2a", 0.1493, 0, 0.4765], ["Mn", "2a", 0.3378, 0, 0.1843], ["Mn", "2a", 0.8543, 0, 0.5216], ["Fe", "2a", 0.6638, 0, 0.8151], ["O", "2a", 0.035, 0, 0.7181], ["O", "2a", 0.3049, 0, 0.9626], ["O", "2a", 0.3503, 0, 0.3947], ["O", "2a", 0.3398, 0, 0.6397], ["O", "2a", 0.6579, 0, 0.3522], ["O", "2a", 0.6588, 0, 0.6078], ["O", "2a", 0.7141, 0, 0.0741], ["O", "2a", 0.9614, 0, 0.2897]], "relaxed_in": "r²SCAN+U (U = 1.7 eV on Mn and 2.5 eV on Fe)", "starting_structure": "a guess, made by putting other elements into another crystal's structure, and relaxing or resizing it with learned potentials"}, "ground_state": {"method": "r²SCAN+U", "program": "our DFT code", "energy_above_hull_meV_per_atom": 0, "magnetic_order": "antiferromagnetic"}, "run_times": {"this_property": ["Our DFT code, r²SCAN+U single point with Bader charges (26 atoms, 150 k-points, spin-polarised): 50 s on 16 vCPUs (AMD EPYC)."]}}